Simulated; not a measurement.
{"formula": "CaF2", "space_group": "Fm-3m", "property": "the optical frequencies, with the atoms that move in each", "method": {"name": "lattice dynamics at Γ, starting from the crystal as relaxed in HSE06", "program": "our DFT code", "run_in": "HSE06", "as_run": ["Our DFT code calculated the vibrations at Γ by perturbation theory in HSE06, for the relaxed crystal."], "in_general": "The harmonic frequencies at the zone centre of the primitive cell are calculated in the ground state's own method and magnetic order, for a metal or an insulator. They leave out the longitudinal shift, anharmonicity and the rest of the zone, so they can't show that a crystal is stable. Against 15 or more crystals' measurements, r²SCAN's and HSE06's highest frequency was typically 2 or 3% off, more if soft. Our DFT code gives the force constants, or VASP the forces on displaced atoms, from which our own scripts take them. The scripts impose the crystal's symmetry and the acoustic sum rule, and find the modes."}, "notes": ["Our DFT code calculated the vibrations at Γ by perturbation theory in HSE06, for the relaxed crystal."], "structure": {"cell": {"a": 5.468}, "sites": [["Ca", "4a", 0, 0, 0], ["F", "8c", 0.25, 0.25, 0.25]], "relaxed_in": "HSE06", "starting_structure": "a measured one from the Crystallography Open Database"}, "values": {"lowest_optical_vibration_at_Γ_in_cm⁻¹": 245, "highest_vibration_at_Γ_without_the_longitudinal_shift_in_cm⁻¹": 318}, "notes_on_the_results": {"notes": ["Optical vibrations at Γ in cm⁻¹, each with the element that has the largest share of its kinetic energy: 245 (×3, 51% F), 318 (×3, 100% F). In a polar crystal these are the transverse frequencies.", "Each element's frequency in cm⁻¹, if one of its atoms moved in every primitive cell, all in step, with the other atoms held, as a root mean square over sites and directions: Ca 171 and F 257. That leaves out the forces between an atom and its own copies, the nearest 3.9 Å away, so an atom that moved alone could be far faster. The root mean square of all the frequencies at Γ, with the three acoustic ones as zero, is 232 cm⁻¹."]}, "run_times": {"this_calculation": ["Our DFT code, HSE06 DFPT Γ-point phonons with their ground state (3 atoms, 6×6×6 k-mesh): 20 s on 16 vCPUs (AMD EPYC)."]}}